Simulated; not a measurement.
{"formula": "Li2InBr3", "space_group": "P-4m2", "property": "effective masses", "method": {"name": "r²SCAN+rVV10 without spin–orbit coupling or phonons, as the bare bands' conductivity masses, averaged over each edge's carriers at 300 K", "program": "The DFT code and BoltzTraP2 26.3.1", "known_error": "In our tests against HSE06 with spin–orbit coupling, r²SCAN's mean masses were 8% off for the electrons of 12 semiconductors and 13% off for the holes of nine, which were mostly too light."}, "notes": ["A carrier's mass is the harmonic mean over directions.", "The distance to the next band is the least at one k-point, among the states within 0.1 eV of the edge.", "Spin–orbit coupling on its heavy atoms can change the masses markedly.", "Coordinates of k are in the reciprocal axes of the conventional cell.", "The remaining notes are on the crystal's structure and ground state.", "The gap of a halide in r²SCAN+rVV10 is typically 25 to 35% too narrow, by our tests."], "values": {"electron_mass_mₑ": 0.42, "electron_masses_by_direction_mₑ": {"in the ab plane": 0.34, "along c": 0.7}, "electron_density_of_states_mass_mₑ": 0.42, "effective_density_of_conduction_states_at_300_K_per_cm3": 6.9e+18, "conduction_bottom_at": "Z", "distance_to_the_next_conduction_band_eV": 2.01, "hole_mass_mₑ": 1.8, "hole_masses_by_direction_mₑ": {"in the ab plane": 1.4, "along c": 6.4}, "hole_density_of_states_mass_mₑ": 6.1, "effective_density_of_valence_states_at_300_K_per_cm3": 3.8e+20, "valence_top_at": "near k = (0.18, 0.18, 0.01)", "distance_to_the_next_valence_band_eV": 0.79}, "structure": {"cell": {"a": 3.993, "c": 9.97}, "sites": [["Li", "2g", 0, 0.5, 0.35], ["In", "1a", 0, 0, 0], ["Br", "1d", 0, 0, 0.5], ["Br", "2f", 0.5, 0.5, 0.1945]], "relaxed_in": "r²SCAN+rVV10", "starting_structure": "a calculated one from the Alexandria database"}, "ground_state": {"method": "r²SCAN+rVV10", "program": "dft", "energy_above_hull_meV_per_atom": 44, "magnetic_order": "none"}, "run_times": {"this_property": ["r²SCAN+rVV10 single point with band energies, 3 runs (6 atoms, 64 k-points): from 7 s (bands at 1 k-point) to 13 s (bands at 32 k-points) on 4 vCPUs (Intel Xeon), summing to 32 s.", "r²SCAN+rVV10 single point with band energies, 4 runs (6 atoms, 64 k-points): from 8 s to 13 s (both of those: bands at 320 k-points) on 16 vCPUs (Intel Xeon), summing to 39 s.", "BoltzTraP2, band interpolation and Boltzmann transport (6 atoms, 4 bands, 554 irreducible k-points): 22 s on 4 vCPUs (AMD EPYC).", "Together these used 14 vCPU-minutes."]}}